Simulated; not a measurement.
{"formula": "ZnSnO3", "space_group": "Pnma", "property": "electronic permittivity and Born charges", "method": {"name": "HSE06 perturbation theory, with the ions held, on the structure from r²SCAN", "program": "dft", "known_error": "In our tests of HSE06 on 19 crystals without moments, the electronic permittivity was typically 2% from the measured one, and at worst 35% too low."}, "notes": ["The indices and the reflectance, at normal incidence, hold well below the gap and above the vibrations, and the polarisability is by Clausius and Mossotti's relation. A single permittivity is a mean over directions, and the single index and the reflectance follow from the mean electronic permittivity. The principal indices are listed lowest first, and the birefringence is their spread.", "Tensors have x along a and y in the plane of a and b, and a Born tensor is that of the atom at its site's listed position, with a row for each direction of the field. An element's sites are numbered in the structure's order.", "The values leave out spin–orbit coupling.", "The remaining notes are on the crystal's structure and ground state.", "The gap of an oxide of Zn, Cd, In or tetravalent Sn in r²SCAN is often half the real one."], "caution": "Some of these results are doubtful; see the notes after them.", "values": {"electronic_permittivity": 4.18, "refractive_index": 2.04, "principal_refractive_indices": [2.035, 2.042, 2.056], "birefringence": 0.021, "reflectance_below_the_gap": 0.118, "electronic_polarisability_Å3_per_formula_unit": 6.75, "electronic_permittivity_tensor": [[4.23, 0, 0], [0, 4.14, 0], [0, 0, 4.17]], "born_charges_e": [{"site": "Zn", "mean": 2.37, "tensor": [[2.4, 0, -0.21], [0, 2.37, 0], [-0.16, 0, 2.34]]}, {"site": "Sn", "mean": 4.28, "tensor": [[4.27, -0.18, 0.2], [-0.25, 4.24, 0.16], [-0.23, -0.23, 4.33]]}, {"site": "O1", "mean": -2.25, "tensor": [[-1.96, 0, 0.21], [0, -2.77, 0], [0.07, 0, -2.03]]}, {"site": "O2", "mean": -2.2, "tensor": [[-2.36, 0.11, -0.42], [0.2, -1.92, -0.13], [-0.37, -0.11, -2.32]]}]}, "structure": {"cell": {"a": 5.323, "b": 7.809, "c": 5.292}, "sites": [["Zn", "4c", 0.0293, 0.25, 0.4927], ["Sn", "4a", 0, 0, 0], ["O", "4c", 0.4077, 0.25, 0.3735], ["O", "8d", 0.1727, 0.5701, 0.3317]], "relaxed_in": "r²SCAN", "starting_structure": "a calculated one from the Open Quantum Materials Database"}, "ground_state": {"method": "r²SCAN", "program": "dft", "energy_above_hull_meV_per_atom": 73, "magnetic_order": "none"}, "notes_on_the_results": {"notes": ["The structure's stability wasn't tested in HSE06. In r²SCAN a vibration at Γ is imaginary, at 57i cm⁻¹.", "The remaining notes are on the crystal's structure and ground state.", "Another structure of this formula, one from the Materials Project in space group R3c, lies 41 meV per atom below the crystal."]}, "run_times": {"this_property": ["HSE06 single point (20 atoms, 24 k-points): 21 s on 16 vCPUs (Intel Xeon).", "HSE06 DFPT permittivity and Born charges with their ground state (20 atoms, 24 k-points, further k-points of its own for the field's response): 3.0 min on 16 vCPUs (Intel Xeon).", "Together these used 54 vCPU-minutes."]}}